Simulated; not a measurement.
{"formula": "Na3AgPu2Se6", "space_group": "C2/m", "property": "band gap", "method": {"name": "HSE06, without phonons or spin–orbit coupling", "program": "dft", "known_error": "We have no test on such magnets, and in our tests on four magnetic dioxides of actinides HSE06 missed the measured gap by 0.3 eV on average."}, "notes": ["Whether the gap is direct is judged in the zone of the magnetic cell, which is twice as large as the crystal's primitive cell and folds its bands.", "Spin–orbit coupling, which is left out, splits a partly filled f shell, and may change this gap markedly.", "The remaining notes are on the crystal's structure and ground state.", "A partly filled 5f shell has several states in r²SCAN, and a calculation can end in one that is up to 0.1 eV per atom above the lowest, with another gap and another ranking of the magnetic orders.", "r²SCAN puts the filled 5f levels of plutonium too high and the empty ones too low, so the real gap may be much wider than r²SCAN's.", "r²SCAN+rVV10 can choose the wrong magnetic order, or give one to a crystal that really has none."], "caution": "The crystal's structure or ground state is in some doubt; see the notes after the results.", "values": {"band_gap_eV": 0.83, "gap_type": "indirect", "least_direct_gap_eV": 1.0, "band_gap_with_spin_orbit_eV": null}, "structure": {"cell": {"a": 7.06, "b": 12.388, "c": 7.24, "beta": 109.38}, "sites": [["Na", "2a", 0, 0, 0], ["Na", "4g", 0, 0.3388, 0], ["Ag", "2d", 0, 0.5, 0.5], ["Pu", "4h", 0, 0.1667, 0.5], ["Se", "4i", 0.2342, 0, 0.7344], ["Se", "8j", 0.2488, 0.3283, 0.7325]], "relaxed_in": "r²SCAN+rVV10", "starting_structure": "a calculated one from the Alexandria database"}, "ground_state": {"method": "r²SCAN+rVV10", "program": "dft", "energy_above_hull_meV_per_atom": 23, "band_gap_eV": 0.24, "band_gap_with_spin_orbit_eV": 0.24, "magnetic_order": "antiferromagnetic", "kind_of_order_is_decided_in_this_method": false}, "notes_on_the_results": {"notes": ["HSE06 with spin–orbit coupling isn't set up here for magnets. The change that the coupling makes in r²SCAN+rVV10 would leave a gap of 0.83 eV, but what it does to this partly filled shell there needn't hold in HSE06.", "The remaining notes are on the crystal's structure and ground state.", "The ground state's moments on plutonium are the spins alone, without the orbital moments that spin–orbit coupling brings. The real moments on plutonium, and their order, may be quite different, or they may vanish.", "The magnetic order is undecided, since the lowest states are too close to rank with confidence.", "The gap depends on the order: in r²SCAN+rVV10 and on the same k-points, another state, with a net moment of 8.0 μB per formula unit, has a gap that is 0.06 eV narrower.", "The ground state's band edges weren't searched for again with spin–orbit coupling, so its gap with that may be too wide."]}, "run_times": {"this_property": ["HSE06 single point with band energies, 4 runs (24 atoms, 12 k-points, spin-polarised): from 27 min (bands at 15 k-points) to 54 min (bands at 7 k-points) on 32 vCPUs (Intel Xeon), summing to 2.4 h.", "PBEsol+U single point, 2 runs (24 atoms, 4 k-points, spin-polarised): 32 s to 6.6 min each on 4 vCPUs (Intel Xeon).", "PBEsol+U search for the lowest filling of the orbitals (24 atoms, 4 k-points, spin-polarised, light settings): 15 min on 4 vCPUs (Intel Xeon).", "Together these used 77 vCPU-hours."]}}